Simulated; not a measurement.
{"title": "Ru dissolved in Hf", "series": ["Guests in Hf, between the sites", "Guests in Hf, on the host's site", "Ru in elemental metals, between the sites", "Ru in elemental metals, on the host's site"], "method": "Plane-wave PAW DFT in our DFT code, in a neutral periodic cell of the ideal crystal, of fixed size, at 0 K, with no zero-point energy or spin–orbit coupling. The learned potential PET-MAD-S 1.6 proposed starting structures, and gives none of the values. r²SCAN relaxed them with quicker settings: a 2×2×2 k-mesh, a smearing of 0.2 eV, coarser grids, larger cores for a host's late metals, and plane waves that fade out around 390 eV. r²SCAN's energies are single points at those structures, on a 5×5×5 mesh (interpolated from a coarser one) with that cutoff at 450 eV and a search for lower electronic and magnetic states, and are extrapolated from a smearing of 0.1 eV to none. PBEsol, RPBE and optB86b-vdW gave single points on the coarse mesh, with spin only where r²SCAN has moments and with those structures stretched to each one's own lattice, and take r²SCAN's correction for the mesh.", "definitions": "A solution energy is that of putting one guest atom in the crystal, and is positive where that costs energy. The guest comes from hexagonal close-packed Ru. A removed host atom joins the host. A relaxation volume is by how much the defect would swell the crystal at a fixed shape (which the bulk modulus also assumes), from the cell's pressure. The strain energy is roughly what that swelling would take off the solution energy, and hasn't been taken off. A route's highest saddle includes the making of any vacancy, and so is its activation energy in equilibrium, along its easiest direction. Routes and sites that aren't listed aren't compared, and may be lower.", "known_errors": "These solution energies haven't been checked against measurements. Fast diffusers' activation energies in Ti and Zr were on average 24% off the measured ones. That misses our mark for the values. In metals, solutes' activation energies by vacancies were on average 6% off the measured ones, and their differences 74%. That misses our mark for the differences. In tests, a final mesh 1.6 times as dense moved 9 solution energies by 0.03 eV on average (0.9% of their size, and 0.06 eV at most). Cells of twice the size moved 15 solution energies by 0.05 eV on average (1.4% of their size, and 0.19 eV at most). VASP in our DFT code's place moved 9 solution energies by 0.01 eV on average (0.3% of their size, and 0.03 eV at most).", "doubts": ["Some of these results are doubtful; see the notes after them."], "host": {"name": "Hf", "structure": "hexagonal close-packed", "space_group": "P6_3/mmc (194)", "r²SCAN lattice constants, Å": [3.199, 3.199, 5.047], "r²SCAN bulk modulus, GPa": 110, "supercell": "96 sites, at least 12.79 Å from their images"}, "sites": {"on the Hf site": {"solution energy, eV": {"r²SCAN": 0.1, "PBEsol": 0.15, "RPBE": 0.08, "optB86b-vdW": 0.08}, "agreement": "r²SCAN, PBEsol, RPBE and optB86b-vdW put it from 0.08 to 0.15 eV, a spread of 70% of r²SCAN's value.", "in r²SCAN": {"guest's nearest atoms' distances, Å": {"Hf": [2.62, 2.63, 2.91, 2.92, 2.94, 2.94, 3.27, 3.28]}, "guest's moment, μB": 0.0, "relaxation volume, Å³": -8.0, "those distances in the perfect crystal, Å": {"Hf": [3.13, 3.13, 3.13, 3.13, 3.13, 3.13, 3.2, 3.2, 3.2, 3.2, 3.2, 3.2]}, "guest's distance from the site, Å": 0.73, "largest move of a host atom, Å": 0.1, "strain energy of the fixed cell, eV": 0.01, "atoms around the guest (x y z from it, Å)": "Hf -1.59 -2.09 0.01; Hf 1.59 -2.09 0.01; Hf -1.57 -0.15 -2.45; Hf 1.57 -0.16 -2.45; Hf -1.57 -0.16 2.47; Hf 1.58 -0.16 2.48; Hf 3.18 0.77 0.01; Hf -3.18 0.77 0.01"}}, "added, as an interstitial": {"solution energy, eV": {"r²SCAN": 1.49, "PBEsol": 1.67, "RPBE": 1.51, "optB86b-vdW": 1.61}, "agreement": "r²SCAN, PBEsol, RPBE and optB86b-vdW put it from 1.49 to 1.67 eV, a spread of 12% of r²SCAN's value.", "in r²SCAN": {"form": "The guest lies off the sites, 1.56 Å from the nearest. Empty or shared sites: Hf (1.6 Å from the guest), Hf (1.6 Å from the guest). An atom of Hf lies off the sites, 2.33 Å from the guest. An atom of Hf lies off the sites, 2.33 Å from the guest.", "guest's nearest atoms' distances, Å": {"Hf": [2.33, 2.33, 2.73, 2.73, 2.73, 2.73]}, "guest's moment, μB": 0.0, "relaxation volume, Å³": 19.8, "atoms around the guest (x y z from it, Å)": "Hf 1.31 -0.76 1.77; Hf -1.31 0.76 -1.77; Hf -0.81 2.32 1.18; Hf 2.42 0.46 -1.18; Hf -2.42 -0.46 1.18; Hf 0.81 -2.32 -1.18; Hf -0.74 -3.17 1.31; Hf 2.37 2.22 1.31", "strain energy of the fixed cell, eV": 0.06}}}, "compared": {"lowest of these sites": {"r²SCAN": "Hf site", "PBEsol": "Hf site", "RPBE": "Hf site", "optB86b-vdW": "Hf site"}, "each route's highest saddle over the guest on its lowest site, eV": {"as an interstitial": {"r²SCAN": 1.64, "PBEsol": 1.76, "RPBE": 1.76, "optB86b-vdW": 1.8}, "by vacancies": {"r²SCAN": 3.21, "PBEsol": 3.04, "RPBE": 2.85, "optB86b-vdW": 2.98}}, "lowest of these routes": {"r²SCAN": "as an interstitial", "PBEsol": "as an interstitial", "RPBE": "as an interstitial", "optB86b-vdW": "as an interstitial"}}, "notes_on_the_results": {"doubts": ["The route as an interstitial has doubts, which its own record lists."]}, "run_times": ["r²SCAN relaxation of the perfect supercell, in our DFT code (96 atoms): 105 s on 16 vCPUs (AMD EPYC).", "r²SCAN single points at the full cutoff, on the fine mesh with a search for lower electronic states, and on the coarse mesh, in our DFT code, 6 runs (96 to 97 atoms): 726 to 1,317 s each on 32 vCPUs (AMD EPYC, Intel Xeon).", "single points in PBEsol, RPBE, optB86b-vdW, in our DFT code, 3 runs (96 to 97 atoms): 351 to 5,032 s each on 8 vCPUs (AMD EPYC, Intel Xeon).", "relaxations of a reference crystal or molecule in each functional, in our DFT code, 4 runs (2 atoms): 6 to 24 s each on 8 vCPUs (AMD EPYC).", "a search for single sites' forms with the learned potential PET-MAD-S 1.6, which only proposes structures (96 atoms): 168 s on 4 vCPUs (AMD EPYC).", "r²SCAN relaxations of one site, in our DFT code (96 atoms): 1,005 s on 8 vCPUs (AMD EPYC).", "a search for forms and paths with the learned potential PET-MAD-S 1.6, which only proposes structures (97 atoms): 895 s on 8 vCPUs (AMD EPYC).", "a stretch of the search for the lowest path, which is many r²SCAN relaxations and elastic bands, in our DFT code, 9 runs (97 atoms): 2,585 to 4,902 s each on 16 vCPUs (AMD EPYC, Intel Xeon).", "r²SCAN single points at the full cutoff, on the fine mesh with a search for lower electronic states, and on the coarse mesh, in our DFT code (97 atoms): 63 s on one H100."]}